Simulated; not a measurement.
{"formula": "Sc6Zn5Sn", "space_group": "Cmmm", "property": "surface energy and work function", "of": {"face": "(0 1 0)", "terminations": ["Zn, with Sc2Zn at 0.11 Å beneath it as cut", "Sc2ZnSn, with Zn at 2.35 Å beneath it as cut"]}, "method": {"name": "r²SCAN on a slab", "program": "dft", "known_error": "In our r²SCAN tests, work functions were 0.2 eV too low on average and up to 0.7 (37 faces of 16 crystals), and five elements' mean surface energies within 21% of measurement; compounds' are untested."}, "notes": ["The surface stress is rough: in our test on one face of a metal, it went from 0.8 to 1.9 N/m with the mesh and the thickness.", "The cut breaks 18.7 Sc–Zn (2.85 to 3.04 Å), 12.5 Sc–Sc (3.42 Å), 6.2 Sc–Sn (3.01 Å) and 6.2 Zn–Sn (3.44 Å) bonds per nm², for the two new faces together.", "The slab's two sides differ, so its energy and stress are their means, and any pair of numbers is in the order of the terminations.", "The slab is bare and stoichiometric. A learned potential (PET-OMat) chose its cut and starting positions, from which r²SCAN relaxed it, with its middle held. A reconstruction may have been missed, and no other thickness was tried.", "The values leave out spin–orbit coupling."], "values": {"mean_surface_energy_J_per_m2": 1.26, "work_function_eV": [3.9, 4.17], "mean_tensile_surface_stress_averaged_over_directions_N_per_m": 1.1, "outer_atoms_move_out_from_slab_middle_A": [{"Zn": -0.1}, {"Sc": -0.04, "Zn": -0.12, "Sn": 0.24}]}, "structure": {"cell": {"a": 4.759, "b": 14.321, "c": 6.74}, "sites": [["Sc", "4k", 0, 0, 0.2396], ["Sc", "8n", 0, 0.3288, 0.2421], ["Zn", "2b", 0.5, 0, 0], ["Zn", "4i", 0, 0.1644, 0], ["Zn", "4j", 0, 0.1733, 0.5], ["Sn", "2c", 0.5, 0, 0.5]], "relaxed_in": "r²SCAN", "starting_structure": "a calculated one from the Alexandria database", "slab": {"atoms": 24, "thickness_A": 14.3, "surface_cell": {"a": 4.76, "b": 6.74, "gamma": 90.0}}}, "ground_state": {"method": "r²SCAN", "program": "dft", "energy_above_hull_meV_per_atom": 33, "magnetic_order": "none"}, "run_times": {"this_property": ["The learned potential PET-OMat, first guess at the structure, which DFT may not use (12 atoms): 10 s on 4 vCPUs (AMD EPYC).", "The learned potential PET-OMat, screening and relaxations of candidate slabs, 3 runs (at most 112 atoms): from 22 s (1 face) to 4.3 min (14 faces) on 16 vCPUs (AMD EPYC), summing to 5.5 min.", "r²SCAN relaxation in a fixed cell, 3 runs (cell with vacuum, 4 steps): from 57 s (60 atoms, 18 k-points) to 86 s (24 atoms, 48 k-points) on 16 vCPUs (Intel Xeon), summing to 3.4 min.", "r²SCAN single point, 6 runs: from 17 s (12 atoms, 1,080 k-points) to 2.4 min (12 atoms, 1,008 k-points) on 16 vCPUs, summing to 6.0 min.", "Together these used 4.0 vCPU-hours.", "These runs were for 3 cuts of its faces together."]}}